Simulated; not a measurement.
{"formula": "YSc3Se6", "space_group": "P2_1/m", "property": "point defect", "of": {"defect": "Se vacancy", "site": ["Se", "2e", 0.4534, 0.25, 0.113]}, "method": {"name": "HSE06 supercell at one k-point, with the atoms held where r²SCAN left them after a search in PBEsol, and corrected for its size", "program": "VASP 6.6.1, with our DFT code for the band gap and the permittivities, and pydefect 0.10.1 for the correction", "known_error": "Seven anion vacancies' levels were 0.5 eV from measured ones on average."}, "notes": ["A shallow level's depth isn't the hybrid's own, since the model takes its mass and permittivity from the study in r²SCAN."], "caution": "Some of these results are doubtful; see the notes after them.", "structure": {"cell": {"a": 11.561, "b": 3.909, "c": 11.381, "beta": 112.37}, "sites": [["Y", "2e", 0.0491, 0.25, 0.2056], ["Sc", "2e", 0.1662, 0.25, 0.5957], ["Sc", "2e", 0.437, 0.25, 0.338], ["Sc", "2e", 0.7058, 0.25, 0.9802], ["Se", "2e", 0.1064, 0.25, 0.9684], ["Se", "2e", 0.3923, 0.25, 0.5616], ["Se", "2e", 0.4534, 0.25, 0.113], ["Se", "2e", 0.7418, 0.25, 0.757], ["Se", "2e", 0.7911, 0.25, 0.2385], ["Se", "2e", 0.9264, 0.25, 0.5878]], "relaxed_in": "r²SCAN", "starting_structure": "a calculated one from the Alexandria database"}, "values": {"host_band_gap_eV": 1.17, "stable_charges": [2, 1, 0], "further_charges_may_be_stable": true, "transition_levels": [{"charges": "+2/+1", "above_valence_band_eV": 1.06, "below_conduction_band_eV": 0.11, "kind": "shallow donor"}, {"charges": "+1/0", "above_valence_band_eV": 1.14, "below_conduction_band_eV": 0.03, "kind": "shallow donor"}]}, "ground_state": {"method": "r²SCAN", "program": "our DFT code", "energy_above_hull_meV_per_atom": 38, "magnetic_order": "none"}, "notes_on_the_results": {"notes": ["Charges from +2 to 0 were calculated, in a supercell of 60 atoms whose images lie 11.4 Å apart. There, at one mean-value k-point, away from Γ, VASP relaxed eight defect structures with PBEsol, and then, with r²SCAN, the best at each charge that the defect held. A relaxation stops, often at its first step in the second functional, once it is predicted to gain under 4 meV more in the first or 8 meV in the second, and that gain is counted. One that runs out of steps may have up to 50 meV left. The size correction (after Kumagai and Oba) uses a static permittivity of 18 to 22 by axis. Of three sites it is on the one that is lowest at a charge of +2, by 0.35 and 0.86 eV in PBEsol. Its other charges were started only there, and on another site its levels may differ. Of the six sites that Se has, only three were calculated.", "VASP then ran HSE06 on two of the defect's structures and on the perfect cell, with the atoms held. Those are the states that were stable in r²SCAN or might become so, and the hybrid hasn't tested any other charge. The valence-band top is the perfect cell's highest level, moved by r²SCAN's step from its k-point to the true top, and the gap of 1.2 eV is HSE06's by our DFT code.", "As the Fermi level rises through the gap, the defect's charge goes from +2 to +1, then 0. (+2/+1) is shallow: no deeper state of its electron was found, and a hydrogen-like model with a calculated band mass of 0.8 free-electron masses binds it by roughly 0.11 eV. (+1/0) is shallow: no deeper state of its electron was found, and a hydrogen-like model with a calculated band mass of 0.8 free-electron masses binds it by roughly 0.028 eV. No negative state was found to be stable in the gap.", "Counting from the valence-band top, the study from r²SCAN's energies, in the same gap, has (+2/+1) shallow, about 0.11 eV from the conduction-band bottom by a hydrogen-like model; (+1/0) shallow, about 0.028 eV from the conduction-band bottom by a hydrogen-like model.", "At a charge of +2, its 3 nearest Sc (at first 2.62 Å away) move about 0.3 Å outwards.", "In HSE06 some of the charge is in a band at a charge of +1, so that state is left out.", "No run was made at a negative charge, since the search stops where PBEsol shows no level of the defect's own for more electrons, so such a state isn't ruled out.", "These further numbers aren't settled. A state at a charge of +1 isn't counted, since some of the charge is in a band. If it is counted, then by HSE06's own states, at +2 and +1, (+2/+1) lies 0.07 eV below the conduction-band bottom. The energy of so spread an electron depends on the cell. At its one k-point, the perfect crystal's lowest empty level lies 0.28 eV above the conduction-band bottom, and the electron gains up to 0.09 eV by exchange with itself.", "The remaining notes are on the crystal's structure and ground state.", "At its size, the gap in r²SCAN is typically 20 to 40% too narrow, by our tests, and can be under half the real one."]}, "run_times": {"this_property": ["Our DFT code, r²SCAN single point (20 atoms, 24 k-points): 44 s on 4 vCPUs (Intel Xeon).", "Our DFT code, HSE06 single point (20 atoms, 48 k-points): 3.9 min on 32 vCPUs (Intel Xeon).", "Our DFT code, r²SCAN single point with band energies (20 atoms, 48 k-points, bands at 4 k-points): 11 s on 16 vCPUs (AMD EPYC).", "Our DFT code, r²SCAN DFPT Γ-point phonons, permittivity and Born charges with their ground state (20 atoms, 90 k-points, further k-points of its own for the field's response): 5.5 min on 16 vCPUs (AMD EPYC).", "pydefect, finite-size charge corrections, 8 runs: 2 s each on 4 vCPUs, summing to 16 s.", "Its runs, timed or not, include those on the perfect crystal, and the semilocal search for the defect's structures."]}}